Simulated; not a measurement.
{"formula": "LaCuSi", "space_group": "P-6m2", "property": "relaxed structure and formation energy", "method": {"name": "r²SCAN", "program": "dft", "known_error": "On alloys and other crystals with few anions or none in our tests, it missed measured formation enthalpies by 0.05 eV per atom and volumes by 1.5% on average. Its competing phases and elements may have used any of our builds. Put on one zero, their energies agreed within 0.13 meV per atom in nine of ten, but about one magnetic run in fifty ended in another state."}, "notes": ["A learned potential took the relaxation's first steps, and DFT finished it. No distortion of lower symmetry was looked for, except any that an order of spins or orbitals brings, so the crystal may be unstable against one.", "The hull is built from a list of measured and predicted phases of these elements, in the same method. Most of those were relaxed by a learned potential and then loosely by DFT, which in a few left the potential's cell as it was.", "In our tests the cohesive energies of 22 transition metals missed by 0.4 eV per atom on average, and a compound carries its elements' errors in proportion.", "The states at the Fermi level are averaged over about 0.1 eV.", "The formation energy is relative to double hcp La, fcc Cu and diamond Si.", "The relaxed crystal is itself among the listed phases, one from the Materials Project."], "caution": "Some of these results are doubtful; see the notes after them.", "values": {"formation_energy_eV_per_atom": -0.658, "energy_above_hull_meV_per_atom": 12, "cohesive_energy_eV_per_atom": 4.82, "band_gap_eV": 0.0, "states_at_fermi_level_per_eV_per_atom": 0.51, "unenhanced_sommerfeld_coefficient_mJ_per_K2_per_mol_of_atoms": 1.21, "density_g_per_cm3": 5.96, "volume_Å3_per_atom": 21.43, "magnetic_order": "none", "dimensions_of_bonding": 3, "is_polar": false, "nearest_neighbours_Å": {"Cu–Si": 2.41, "La–Cu": 3.22}, "neighbours": {"La": "6 Cu at 3.22 Å and 6 Si at 3.22 Å", "Cu": "3 Si at 2.41 Å and 6 La at 3.22 Å", "Si": "3 Cu at 2.41 Å and 6 La at 3.22 Å"}, "lowest_mixture_of_other_formulas": [{"formula": "La3Cu2Si4", "space_group": "C2/m", "share_of_atoms": 0.75, "formation_energy_eV_per_atom": -0.773, "structure_is_from": "Alexandria"}, {"formula": "LaCu2", "space_group": "P6/mmm", "share_of_atoms": 0.25, "formation_energy_eV_per_atom": -0.195, "structure_is_from": "the Materials Project"}], "energy_above_that_mixture_meV_per_atom": -29}, "measured": ["Measured on LaCuSi (P63/mmc): volume 21.41 Å³/atom (diffraction)."], "structure": {"cell": {"a": 4.173, "c": 4.263}, "sites": [["La", "1a", 0, 0, 0], ["Cu", "1d", "1/3", "2/3", 0.5], ["Si", "1f", "2/3", "1/3", 0.5]], "relaxed_in": "r²SCAN", "before_relaxation": {"source": "a calculated one from the Materials Project", "space_group": "P-6m2", "cell": {"a": 4.171, "c": 4.256}, "sites": [["La", "1a", 0, 0, 0], ["Cu", "1d", "1/3", "2/3", 0.5], ["Si", "1f", "2/3", "1/3", 0.5]]}}, "notes_on_the_results": {"notes": ["The crystal lies 12 meV per atom above another structure of this formula, a measured one (COD 1542213) in space group P6_3/mmc. That structure has a formation energy of −0.669 eV per atom and 21.5 Å³ per atom, and is listed with 6 atoms in its primitive cell. On its own mesh of k-points, that structure's gap is zero in r²SCAN.", "No lower state came from starting with parallel or opposed spins."]}, "run_times": {"relaxation_and_ground_state": ["The learned potential PET-MAD, first guess at the structure, which DFT may not use (3 atoms): 15 s on 4 vCPUs (AMD EPYC).", "r²SCAN single point, 10 runs: from 5 s (3 atoms, 648 k-points, light settings) to 26 s (6 atoms, 432 k-points, spin-polarised, light settings) on 4 vCPUs, summing to 1.8 min.", "r²SCAN relaxation (3 atoms, 9×9×9 k-mesh, 4 steps): 10 s on 4 vCPUs (Intel Xeon).", "r²SCAN relaxation (3 atoms, 16×16×16 k-mesh, 4 steps): 10 s on 16 vCPUs (AMD EPYC).", "r²SCAN single point with band energies (3 atoms, 900 k-points, bands at 278 k-points): 12 s on 4 vCPUs (Intel Xeon).", "Together these used 12 vCPU-minutes."]}}